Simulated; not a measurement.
{"formula": "Hf2(PO4)2(SO4)", "space_group": "Cc", "property": "Bader charges", "method": {"name": "r²SCAN, with Bader's analysis of the density", "program": "our DFT code", "known_error": "In our tests on over 100 crystals, our DFT code's and VASP's mean charges of an element differed by 0.01 e in the median, and by about 0.3 e at most, in perchlorates, where our DFT code's match a calculation with all the electrons."}, "notes": ["Sites are numbered by element in the order of the structure's list, and are given only where an element's atoms differ by 0.05 e or more.", "A Bader charge is not an oxidation state: in a salt it's usually smaller, and in an alloy it also counts how the atoms share the space.", "Our own script averages the atoms' charges, and gives any maximum of the density on a bond between two like atoms of a non-metal or metalloid to those atoms.", "The values leave out spin–orbit coupling.", "The remaining notes are on the crystal's structure and ground state.", "The gap in r²SCAN is typically 20 to 30% too narrow, by our tests."], "values": {"mean_charges_e": {"Hf": 2.86, "P": 3.93, "S": 4.19, "O": -1.48}, "charges_of_unlike_sites_e": {"O1": -1.49, "O2": -1.5, "O3": -1.43, "O4": -1.52, "O5": -1.52, "O6": -1.51, "O7": -1.51, "O8": -1.5, "O9": -1.51, "O10": -1.42, "O11": -1.42, "O12": -1.43}, "mean_basin_volumes_Å3": {"Hf": 10.0, "P": 2.7, "S": 3.4, "O": 16.9}}, "structure": {"cell": {"a": 15.363, "b": 8.843, "c": 9.178, "beta": 124.27}, "sites": [["Hf", "4a", 0, 0.2397, 0], ["Hf", "4a", 0.2163, 0.2516, 0.6455], ["P", "4a", 0.1081, 0.0335, 0.8229], ["P", "4a", 0.2479, 0.3921, 0.3245], ["S", "4a", 0.4642, 0.1054, 0.8215], ["O", "4a", 0.0383, 0.1346, 0.8528], ["O", "4a", 0.0341, 0.0641, 0.1603], ["O", "4a", 0.0578, 0.3263, 0.4772], ["O", "4a", 0.1481, 0.3238, 0.1642], ["O", "4a", 0.1771, 0.0674, 0.483], ["O", "4a", 0.1761, 0.1324, 0.7888], ["O", "4a", 0.2485, 0.3671, 0.49], ["O", "4a", 0.2497, 0.4378, 0.7953], ["O", "4a", 0.3451, 0.3168, 0.3492], ["O", "4a", 0.3718, 0.1765, 0.804], ["O", "4a", 0.4614, 0.0576, 0.3474], ["O", "4a", 0.4623, 0.1299, 0.6622]], "relaxed_in": "r²SCAN", "starting_structure": "a calculated one from the Materials Project"}, "ground_state": {"method": "r²SCAN", "program": "our DFT code", "energy_above_hull_meV_per_atom": 0, "magnetic_order": "none"}, "notes_on_the_results": {"notes": ["The basins leave out 10% of the cell, where the density is under 0.001 electrons per bohr³."]}, "run_times": {"this_property": ["Our DFT code, r²SCAN single point with Bader charges (34 atoms, 72 k-points): 43 s on 16 vCPUs (AMD EPYC)."]}}